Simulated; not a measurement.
{"formula": "K4SnBr6", "space_group": "R-3c", "property": "effective masses", "method": {"name": "r²SCAN+rVV10 without spin–orbit coupling or phonons, as the bare bands' conductivity masses, averaged over each edge's carriers at 300 K", "program": "The DFT code and BoltzTraP2 26.3.1"}, "notes": ["A carrier's mass is the harmonic mean over directions.", "The distance to the next band is the least at one k-point, among the states within 0.1 eV of the edge.", "Spin–orbit coupling on its heavy atoms can change the masses markedly.", "Coordinates of k are in the reciprocal axes of the conventional cell.", "The remaining notes are on the crystal's structure and ground state.", "The gap of a halide in r²SCAN+rVV10 is typically 25 to 35% too narrow, by our tests.", "With spin–orbit coupling a gap in r²SCAN+rVV10 is usually too narrow, so it needn't be nearer the real one than the gap without."], "caution": "Some of these results are doubtful; see the notes after them.", "structure": {"cell": {"a": 12.849, "c": 15.661}, "sites": [["K", "6a", 0, 0, 0.25], ["K", "18e", 0.3847, 0, 0.25], ["Sn", "6b", 0, 0, 0], ["Br", "36f", 0.0346, 0.2017, 0.3903]], "relaxed_in": "r²SCAN+rVV10", "starting_structure": "a calculated one from the Alexandria database"}, "values": {"electron_mass_mₑ": 3.5, "electron_masses_by_direction_mₑ": {"in the ab plane": 5.9, "along c": 1.9}, "electron_density_of_states_mass_mₑ": 4.2, "effective_density_of_conduction_states_at_300_K_per_cm3": 2.2e+20, "conduction_bottom_at": "Γ", "distance_to_the_next_conduction_band_eV": 0.0, "hole_mass_mₑ": 2.7, "hole_masses_by_direction_mₑ": {"in the ab plane": 3.3, "along c": 2.0}, "hole_density_of_states_mass_mₑ": 3.8, "effective_density_of_valence_states_at_300_K_per_cm3": 1.9e+20, "valence_top_at": "near k = (0, 0.04, 1.4)", "distance_to_the_next_valence_band_eV": 0.0}, "ground_state": {"method": "r²SCAN+rVV10", "program": "dft", "energy_above_hull_meV_per_atom": 15, "magnetic_order": "none"}, "notes_on_the_results": {"notes": ["With spin–orbit coupling the conduction bottom is at a point near k = (0, 0, 1.13), so the electrons' masses may differ from these."], "on_the_method": {"known_error": "We have no test on bands as narrow as its electrons', whose masses depend strongly on the functional, and whose real carriers often hop as small polarons, while in our tests the holes' masses of nine semiconductors were 13% off HSE06's."}}, "run_times": {"this_property": ["r²SCAN+rVV10 single point with band energies, 6 runs (22 atoms, 3×3×3 k-mesh): from 6 s (bands at 16 k-points) to 93 s (bands at 320 k-points) on 16 vCPUs, summing to 3.5 min.", "r²SCAN+rVV10 single point with band energies (22 atoms, 3×3×3 k-mesh, bands at 1 k-point): 11 s on 4 vCPUs (AMD EPYC).", "BoltzTraP2, band interpolation and Boltzmann transport (22 atoms, 8 bands, 367 irreducible k-points): 7 s on 4 vCPUs (Intel Xeon).", "Together these used 57 vCPU-minutes."]}}